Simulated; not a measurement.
{"material": "C2 Ni₅Ge₃(110) on P-62m Pt₂Ge(10-10)", "family": "joints between two conductors", "design": {"substrate": "Pt2Ge", "film": "Ni5Ge3", "fit": 1}, "method": "One abrupt interface between two stoichiometric slabs in vacuum, at 0 K, with the film strained to the substrate. Indices are on the axes of each space group's standard setting. Each crystal was relaxed beforehand in r²SCAN+rVV10 in VASP. The learned potential PET-MAD ranked its faces and endings, and with D3 chose the arrangement, and but for magnetic metals and some other magnets set the film's thinning and inner displacements and each slab's far face, which DFT holds as they are. r²SCAN+rVV10 in our DFT code (PAW, 480 eV, dipole correction) relaxed up to 6 Å on each side of the interface, and the same atoms of each slab alone, for up to three pairs of endings. The values are those of the pair with the highest work of separation less the cost of its two cuts, which is the potential's less what the bare slabs gain in DFT.", "check_against_measurements": {"summary": "The works were compared with published values for 30 pairs. The 6 pairs of solid elements, whose values rest on estimated surface energies, were 0.27 J/m² off (root mean square), but the 24 of a metal on a carbide, nitride or boride, mostly measured as liquid drops and then raised by 28% (the median by which the solid metals' calculated surface energies exceed their liquids' measured surface tensions), were 1.3 J/m² too high on average, and their differences hardly beat predicting none (1.15 against 1.26 J/m²). The work functions of 41 faces, nearly all of elements, were 0.31 eV off, and 0.11 eV too low on average. Works between other compounds, and the distance, are unchecked. About a fifth of the library was added after this comparison: most of its magnets, ordered alloys and semimetals, every crystal of over 24 atoms, and those with Pr, Nd or a noble gas.", "properties": {"work of separation": {"bar": "missed, with an error in a change of 1.18 J/m², against a bar of 0.45 and 1.44 for predicting no change", "least_change_taken_as_resolved": "1.45 J/m²"}, "contact potential": {"bar": "missed, with an error in a change of 0.41 eV, against a bar of 0.30 and 0.82 for predicting no change", "least_change_taken_as_resolved": "0.45 eV"}}}, "warnings": ["Nothing tests how far the two crystals would react in time, or whether this interface could be grown. Other faces, endings or oxygen contents can give very different values."], "caution": "Some of these results are doubtful; see the notes after them.", "substrate": {"formula": "Pt2Ge", "space_group": "P-62m", "lattice_lengths_A": [6.712, 6.712, 3.548], "face": "(10-10)", "cells_in_the_ending": 1, "outer_planes_before_relaxing": "PtGe, Pt at 0.6 Å, Pt₂Ge at 2.2 Å", "on_the_relaxed_bare_face": "each element's outermost atom lies at a depth of 0.0 Å for Ge and 0.1 Å for Pt", "bare_work_function_eV": 5.1}, "film": {"formula": "Ni5Ge3", "space_group": "C2", "lattice_lengths_A": [10.693, 6.659, 6.286], "face": "(110)", "cells_in_the_ending": 1, "outer_planes_before_relaxing": "Ni, Ge at 0.4 Å, NiGe at 1.0 Å, Ni at 1.3 Å", "on_the_relaxed_bare_face": "each element's outermost atom lies at a depth of 0.0 Å for Ni and 0.2 Å for Ge", "note": "The lattice lengths are the unstrained crystal's, and the bare levels the strained film's.", "bare_work_function_eV": 4.67}, "fit": "2 cells of Ni₅Ge₃(110) on 3 of Pt₂Ge(10-10), with [1-12] along [1-210], in 71.4 Å² and 150 atoms; the film is strained by +0.5% and −0.2% in the plane and +0.0% along its normal", "values": {"work_of_separation_J_per_m2": 3.14, "shortest_distance_across_A": 2.4, "contact_potential_eV": -0.43}, "standard_errors": {}, "definitions": {"work_of_separation_J_per_m2": "The energy to part the interface into two relaxed slabs, with the film still strained.", "shortest_distance_across_A": "The shortest distance between an atom of the substrate and one of the film.", "contact_potential_eV": "The film's work function less the substrate's, on the bare faces that join."}, "search": ["the learned potential PET-MAD, with D3's dispersion, relaxed 48 placings of 3 pairs of endings, and has a work of separation of 3.34 J/m² for this one", "Pt₂Ge ends, before relaxing and in one cell of its face, in PtGe, Pt at 0.6 Å, Pt₂Ge at 2.2 Å", "Ni₅Ge₃ ends, before relaxing and in one cell of its face, in Ni, Ge at 0.4 Å, NiGe at 1.0 Å, Ni at 1.3 Å", "Ni₅Ge₃ is chiral, and the search may have laid it in either hand"], "other_endings": ["in the same DFT with Ni₅Ge₃ ending in Ge, Ni at 0.5 Å, Ge at 0.9 Å, NiGe at 1.5 Å, which ranks 0.25 J/m² behind: contact potential −0.34 eV and work of separation 3.03 J/m², with a bare work function of 4.77 eV for Ni₅Ge₃ and Ge–Pt nearest across (its joined cell's furthest atom, of Pt, moved 1.59 Å; less sure, for a rearranged joined cell)", "in the same DFT with Ni₅Ge₃ ending in Ge, NiGe at 0.6 Å, Ni at 0.9 Å, Ni at 1.2 Å, which ranks 0.37 J/m² behind: contact potential −0.20 eV and work of separation 2.78 J/m², with a bare work function of 4.91 eV for Ni₅Ge₃ and Ni–Ge nearest across (its joined cell's furthest atom, of Pt, moved 1.07 Å)"], "bonding": "shortest distance across 2.40 Å (Ni–Ge, the film's atom first); contacts within 1.17 times their covalent radii and 0.7 Å of both atoms' shortest: Ni–Ge 7.0 per nm² at 2.40–2.46 Å, Ge–Pt 14.0 per nm² at 2.47–2.79 Å, Ni–Pt 18.2 per nm² at 2.47–2.95 Å", "structure": {"cell_A": [[0.0, 6.712, 0.0], [-10.644, 0.0, 0.0], [0.0, 0.0, 40.32]], "symbols": "Pt Ge Pt Pt Pt Ge Pt Ge Pt Pt Ge Pt Pt Pt Ge Pt Ge Pt Pt Ge Pt Pt Pt Ge Pt Ge Pt Pt Ge Pt Pt Pt Ge Pt Ge Pt Pt Ge Pt Pt Pt Ge Pt Ge Pt Pt Ge Pt Pt Pt Ge Pt Ge Pt Ge Ni Ge Ni Ni Ge Ni Ni Ni Ge Ni Ni Ge Ni Ge Ni Ge Ni Ge Ni Ni Ge Ni Ni Ni Ge Ni Ni Ge Ni Ge Ni Ge Ni Ge Ni Ni Ge Ni Ni Ni Ge Ni Ni Ge Ni Ge Ni Ge Ni Ge Ni Ni Ge Ni Ni Ni Ge Ni Ni Ge Ni Ge Ni Ge Ni Ge Ni Ni Ge Ni Ni Ni Ge Ni Ni Ge Ni Ge Ni Ge Ni Ge Ni Ni Ge Ni Ni Ni Ge Ni Ni Ge Ni Ge Ni", "substrate_atoms": 54, "positions_from_the_learned_potential_A": [[-7.13, 1.51, 6.9], [-5.36, 6.39, 6.88], [-5.36, 3.82, 7.24], [-7.13, 5.72, 8.57], [-5.36, 1.29, 9.03], [-7.13, 3.21, 8.85], [-5.36, 4.24, 10.48], [-5.24, 6.58, 10.91], [-7.12, 2.06, 11.12], [-7.09, 5.48, 12.42], [-5.3, 3.2, 12.7], [-5.13, 0.82, 13.23], [-7.1, 2.59, 14.52], [-5.1, 4.9, 14.46], [-7.11, 0.04, 14.62], [-5.71, 1.01, 16.55], [-5.44, 3.37, 16.33], [-7.06, 5.17, 16.5], [-3.58, 1.51, 6.9], [-1.81, 6.39, 6.88], [-1.81, 3.82, 7.24], [-3.59, 5.72, 8.57], [-1.81, 1.29, 9.03], [-3.58, 3.21, 8.85], [-1.81, 4.24, 10.48], [-1.7, 6.58, 10.91], [-3.57, 2.06, 11.12], [-3.52, 5.37, 12.28], [-1.82, 3.16, 12.67], [-2.0, 0.77, 13.23], [-3.54, 2.37, 15.02], [-1.92, 4.74, 14.53], [-3.42, 6.6, 15.27], [-2.37, 0.63, 17.54], [-1.56, 2.95, 16.42], [-4.44, 5.49, 17.37], [-0.04, 1.51, 6.9], [-8.91, 6.39, 6.88], [-8.91, 3.82, 7.24], [-0.04, 5.72, 8.57], [-8.91, 1.29, 9.03], [-0.03, 3.21, 8.85], [-8.9, 4.24, 10.48], [-8.79, 6.58, 10.91], [-0.02, 2.06, 11.12], [-0.0, 5.48, 12.39], [-8.84, 3.32, 12.71], [-8.91, 0.9, 13.12], [-0.11, 2.46, 14.54], [-9.05, 4.75, 14.66], [-0.08, 6.67, 14.68], [-8.97, 1.33, 16.47], [-9.05, 3.74, 17.01], [-0.37, 5.34, 16.76], [-5.54, 6.6, 33.44], [-6.47, 2.02, 32.87], [-7.56, 4.11, 33.26], [-7.79, 6.44, 32.72], [-8.94, 2.13, 32.4], [-10.13, 0.13, 32.07], [-4.19, 1.2, 32.03], [-5.82, 5.89, 31.19], [-7.18, 3.55, 30.98], [-7.17, 1.14, 30.8], [-8.17, 5.73, 30.29], [-9.47, 1.16, 30.0], [-4.02, 0.19, 29.9], [-5.29, 2.19, 29.71], [-1.08, 1.39, 29.13], [-7.57, 2.37, 28.69], [-8.71, 6.58, 28.24], [-9.87, 2.46, 27.78], [-5.77, 1.12, 27.51], [-0.36, 0.09, 27.4], [-6.91, 5.62, 26.96], [-8.07, 3.53, 26.56], [-8.0, 1.19, 26.47], [-9.19, 5.7, 25.99], [-5.07, 0.15, 25.52], [-10.31, 1.16, 25.44], [-6.16, 2.43, 25.02], [-7.39, 4.6, 24.59], [-7.28, 0.21, 24.49], [-8.51, 2.22, 24.21], [-4.36, 1.46, 23.75], [-5.5, 5.79, 23.33], [-1.27, 0.03, 22.81], [-7.83, 5.8, 22.43], [-9.1, 1.07, 22.26], [-3.6, 0.15, 22.04], [-10.18, 5.62, 21.63], [-6.06, 0.27, 21.15], [-0.39, 1.16, 20.76], [-7.09, 2.48, 20.37], [-8.42, 0.28, 20.28], [-8.32, 4.6, 20.06], [-9.29, 2.56, 19.13], [-5.04, 1.29, 19.14], [-10.58, 0.61, 18.46], [-6.5, 5.74, 19.07], [-7.38, 1.18, 18.36], [-8.8, 5.88, 18.12], [-0.22, 3.25, 33.44], [-1.15, 5.37, 32.87], [-2.24, 0.75, 33.26], [-2.47, 3.08, 32.72], [-3.62, 5.48, 32.4], [-4.81, 3.48, 32.07], [-9.51, 4.56, 32.03], [-0.49, 2.53, 31.19], [-1.86, 0.19, 30.98], [-1.85, 4.49, 30.8], [-2.85, 2.38, 30.29], [-4.15, 4.52, 30.0], [-9.35, 3.54, 29.9], [-10.62, 5.54, 29.71], [-6.4, 4.75, 29.13], [-2.25, 5.72, 28.69], [-3.39, 3.23, 28.24], [-4.55, 5.82, 27.78], [-0.45, 4.48, 27.51], [-5.68, 3.44, 27.4], [-1.58, 2.26, 26.96], [-2.75, 0.17, 26.56], [-2.67, 4.54, 26.47], [-3.87, 2.35, 25.99], [-10.39, 3.5, 25.52], [-4.99, 4.51, 25.44], [-0.83, 5.78, 25.02], [-2.07, 1.24, 24.59], [-1.96, 3.56, 24.49], [-3.18, 5.58, 24.21], [-9.68, 4.82, 23.75], [-0.2, 2.33, 23.27], [-6.74, 3.16, 22.84], [-2.48, 2.48, 22.39], [-3.75, 4.51, 22.15], [-8.98, 3.38, 21.93], [-4.9, 2.29, 21.61], [-0.69, 3.5, 21.13], [-5.98, 4.6, 21.24], [-1.87, 5.64, 20.78], [-3.09, 3.45, 20.18], [-2.79, 1.14, 20.04], [-4.16, 5.79, 19.91], [-0.02, 4.86, 19.31], [-5.3, 3.64, 19.25], [-1.17, 2.63, 18.79], [-2.27, 4.89, 18.46], [-3.59, 2.91, 17.75]], "relaxed_positions_A": [[-7.13, 1.51, 6.9], [-5.36, 6.39, 6.88], [-5.36, 3.82, 7.24], [-7.13, 5.72, 8.57], [-5.36, 1.29, 9.03], [-7.13, 3.21, 8.85], [-5.36, 4.24, 10.48], [-5.24, 6.58, 10.91], [-7.12, 2.06, 11.12], [-7.08, 5.48, 12.42], [-5.33, 3.23, 12.7], [-5.15, 0.85, 13.2], [-7.11, 2.57, 14.54], [-5.1, 4.9, 14.48], [-7.1, 0.03, 14.62], [-5.7, 1.02, 16.57], [-5.42, 3.37, 16.35], [-7.06, 5.18, 16.53], [-3.58, 1.51, 6.9], [-1.81, 6.39, 6.88], [-1.81, 3.82, 7.24], [-3.59, 5.72, 8.57], [-1.81, 1.29, 9.03], [-3.58, 3.21, 8.85], [-1.81, 4.24, 10.48], [-1.7, 6.58, 10.91], [-3.57, 2.06, 11.12], [-3.53, 5.37, 12.3], [-1.86, 3.17, 12.67], [-1.99, 0.78, 13.22], [-3.51, 2.34, 15.06], [-1.91, 4.73, 14.54], [-3.43, 6.6, 15.24], [-2.32, 0.61, 17.52], [-1.52, 2.96, 16.43], [-4.42, 5.49, 17.37], [-0.04, 1.51, 6.9], [-8.91, 6.39, 6.88], [-8.91, 3.82, 7.24], [-0.04, 5.72, 8.57], [-8.91, 1.29, 9.03], [-0.03, 3.21, 8.85], [-8.9, 4.24, 10.48], [-8.79, 6.58, 10.91], [-0.02, 2.06, 11.12], [-0.01, 5.47, 12.38], [-8.85, 3.32, 12.72], [-8.89, 0.9, 13.11], [-0.11, 2.46, 14.5], [-9.04, 4.72, 14.68], [-0.07, 6.68, 14.67], [-9.08, 1.34, 16.5], [-9.03, 3.73, 17.05], [-0.35, 5.35, 16.76], [-5.55, 6.62, 33.46], [-6.48, 2.03, 32.89], [-7.56, 4.12, 33.28], [-7.8, 6.45, 32.74], [-8.95, 2.14, 32.43], [-10.13, 0.14, 32.09], [-4.19, 1.22, 32.05], [-5.82, 5.9, 31.21], [-7.18, 3.56, 31.0], [-7.17, 1.15, 30.83], [-8.18, 5.75, 30.31], [-9.48, 1.18, 30.02], [-4.03, 0.2, 29.92], [-5.3, 2.2, 29.73], [-1.08, 1.41, 29.15], [-7.57, 2.38, 28.71], [-8.71, 6.6, 28.26], [-9.88, 2.48, 27.8], [-5.78, 1.13, 27.53], [-0.36, 0.1, 27.42], [-6.91, 5.63, 26.98], [-8.08, 3.54, 26.58], [-8.0, 1.2, 26.49], [-9.2, 5.72, 26.02], [-5.07, 0.16, 25.54], [-10.31, 1.17, 25.46], [-6.16, 2.44, 25.04], [-7.39, 4.61, 24.61], [-7.29, 0.22, 24.51], [-8.51, 2.24, 24.23], [-4.36, 1.47, 23.77], [-5.5, 5.8, 23.35], [-1.29, 0.02, 22.82], [-7.83, 5.82, 22.45], [-9.09, 1.11, 22.24], [-3.58, 0.17, 22.07], [-10.18, 5.63, 21.63], [-6.06, 0.25, 21.15], [-0.44, 1.17, 20.82], [-7.1, 2.47, 20.41], [-8.4, 0.27, 20.28], [-8.32, 4.59, 20.06], [-9.29, 2.55, 19.18], [-5.11, 1.28, 19.15], [-10.58, 0.57, 18.54], [-6.49, 5.72, 19.06], [-7.41, 1.19, 18.34], [-8.8, 5.88, 18.14], [-0.23, 3.26, 33.46], [-1.16, 5.38, 32.89], [-2.24, 0.76, 33.28], [-2.48, 3.09, 32.74], [-3.62, 5.5, 32.43], [-4.81, 3.5, 32.09], [-9.52, 4.57, 32.05], [-0.5, 2.54, 31.21], [-1.86, 0.21, 31.0], [-1.85, 4.5, 30.83], [-2.85, 2.39, 30.31], [-4.15, 4.53, 30.02], [-9.35, 3.56, 29.92], [-10.62, 5.56, 29.73], [-6.4, 4.76, 29.15], [-2.25, 5.74, 28.71], [-3.39, 3.24, 28.26], [-4.56, 5.83, 27.8], [-0.46, 4.49, 27.53], [-5.68, 3.45, 27.42], [-1.59, 2.28, 26.98], [-2.75, 0.19, 26.58], [-2.68, 4.56, 26.49], [-3.87, 2.36, 26.02], [-10.39, 3.52, 25.54], [-4.99, 4.53, 25.46], [-0.84, 5.79, 25.04], [-2.07, 1.25, 24.61], [-1.97, 3.57, 24.51], [-3.19, 5.59, 24.23], [-9.68, 4.83, 23.77], [-0.2, 2.33, 23.29], [-6.73, 3.17, 22.86], [-2.49, 2.49, 22.42], [-3.75, 4.53, 22.16], [-8.96, 3.43, 21.97], [-4.88, 2.28, 21.6], [-0.68, 3.51, 21.15], [-5.98, 4.59, 21.25], [-1.86, 5.67, 20.77], [-3.04, 3.47, 20.2], [-2.83, 1.15, 20.02], [-4.15, 5.8, 19.92], [-0.04, 4.8, 19.31], [-5.26, 3.63, 19.28], [-1.16, 2.59, 18.81], [-2.26, 4.9, 18.45], [-3.56, 2.88, 17.78]], "largest_force_eV_per_A": 0.04}, "notes_on_the_results": {"warnings": ["The joined cell has rearranged, moving an atom of Pt in Pt₂Ge by 1.3 Å, and another search could end elsewhere."]}, "run_times": ["structure search with the learned potential PET-MAD and D3 (150 atoms): 561 s on 16 vCPUs (AMD EPYC).", "r²SCAN+rVV10 relaxation of a slab in our DFT code, 7 runs (54 to 150 atoms): 70 to 1,638 s each on 16 vCPUs (AMD EPYC, Intel Xeon).", "r²SCAN+rVV10 single point of a slab in our DFT code, 3 runs (150 atoms): 334 to 607 s each on 60 vCPUs (AMD EPYC, Intel Xeon).", "r²SCAN+rVV10 single point of a slab in our DFT code, 4 runs (54 to 96 atoms): 185 to 444 s each on 16 vCPUs (Intel Xeon)."]}